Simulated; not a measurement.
{"formula": "Ca3Cu4Zn4", "space_group": "I-43m", "property": "electric field gradients and quadrupole couplings", "method": {"name": "r²SCAN", "program": "dft", "known_error": "In our tests on 74 crystals, 83 quadrupole couplings of various elements lay typically 10% from the measured ones, and within 25% four times in five, though small ones can be far off."}, "notes": ["The gradients are for atoms at rest. Vzz is the tensor's principal value of largest size. A coupling is the size of eQVzz/h, for the isotope's tabulated quadrupole moment Q (Stone, IAEA, INDC(NDS)-0833, 2021)."], "caution": "Some of these results are doubtful; see the notes after them.", "structure": {"cell": {"a": 7.468}, "sites": [["Ca", "6b", 0, 0.5, 0.5], ["Cu", "8c", 0.12, 0.12, 0.12], ["Zn", "8c", 0.3015, 0.3015, 0.3015]], "relaxed_in": "r²SCAN", "starting_structure": "a calculated one from the Alexandria database"}, "values": {"sites": {"Ca": {"Vzz_1e21_V_per_m2": -4.21, "asymmetry": 0.0, "isotope": "43Ca", "quadrupole_coupling_size_MHz": 4.15, "highest_NQR_line_MHz": 0.89}, "Cu": {"Vzz_1e21_V_per_m2": -1.04, "asymmetry": 0.0, "Vzz_axis": "along ⟨111⟩ (towards a neighbouring Zn)", "isotope": "63Cu", "quadrupole_coupling_size_MHz": 5.56, "highest_NQR_line_MHz": 2.78}, "Zn": {"Vzz_1e21_V_per_m2": -6.34, "asymmetry": 0.0, "isotope": "67Zn", "quadrupole_coupling_size_MHz": 18.7, "highest_NQR_line_MHz": 5.61}}}, "ground_state": {"method": "r²SCAN", "program": "dft", "energy_above_hull_meV_per_atom": 26, "magnetic_order": "none"}, "notes_on_the_results": {"notes": ["Among the atoms of Cu, Vzz lies along 4 different directions.", "By Löwdin's projections, Cu's d orbitals hold 9.79 electrons, and dxy + dx²−y² − (dxz + dyz)/2 − dz² is +0.01, with z along the axis of Vzz. These counts move charge from anions to cations, so they compare only between sites with like neighbours, and to about 0.03 electron. A positive imbalance makes Vzz more positive, but uneven p orbitals, which aren't counted, often outweigh it.", "At Ca and Zn, a coarser mesh of k-points may change the gradient by up to a quarter, or by 0.04 × 10²¹ V/m² where it is small."]}, "run_times": {"this_property": ["r²SCAN single point with electric field gradients, 2 runs (11 atoms): 19 s (8×8×8 k-mesh) and 51 s (10×10×10 k-mesh) on 4 vCPUs.", "r²SCAN single point (11 atoms, 8×8×8 k-mesh): 24 s on 4 vCPUs (AMD EPYC).", "Together these used 6.3 vCPU-minutes."]}}